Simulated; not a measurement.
{"formula": "Sc2W4Ga3C3", "space_group": "C2/c", "property": "Bader charges", "method": {"name": "r²SCAN, with Bader's analysis of the density", "program": "our DFT code", "known_error": "In our tests on over 100 crystals, our DFT code's and VASP's mean charges of an element differed by 0.01 e in the median, and by about 0.3 e at most, in perchlorates, where our DFT code's match a calculation with all the electrons."}, "notes": ["A Bader charge is not an oxidation state: in a salt it's usually smaller, and in an alloy it also counts how the atoms share the space.", "Our own script averages the atoms' charges, and gives any maximum of the density on a bond between two like atoms of a non-metal or metalloid to those atoms.", "Electrons between the atoms, as in an electride, count as an atom's unless the density has a maximum there.", "The values leave out spin–orbit coupling."], "structure": {"cell": {"a": 9.334, "b": 5.409, "c": 13.701, "beta": 103.85}, "sites": [["Sc", "8f", 0.0414, 0.0807, 0.8898], ["W", "8f", 0.1111, 0.4069, 0.08], ["W", "8f", 0.227, 0.4217, 0.4201], ["Ga", "4e", 0, 0.4645, 0.25], ["Ga", "8f", 0.226, 0.1393, 0.2516], ["C", "4c", 0.25, 0.25, 0], ["C", "8f", 0.0832, 0.2494, 0.4998]], "relaxed_in": "r²SCAN", "starting_structure": "a calculated one from the Open Quantum Materials Database"}, "values": {"mean_charges_e": {"Sc": 1.57, "W": 0.91, "Ga": -0.54, "C": -1.72}, "mean_basin_volumes_Å3": {"Sc": 10.7, "W": 14.9, "Ga": 18.4, "C": 10.6}}, "ground_state": {"method": "r²SCAN", "program": "our DFT code", "energy_above_hull_meV_per_atom": 28, "magnetic_order": "none"}, "run_times": {"this_property": ["Our DFT code, r²SCAN single point with Bader charges (24 atoms, 300 k-points): 46 s on 16 vCPUs (Intel Xeon)."]}}